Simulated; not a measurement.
{"formula": "Ba2Pt3O8", "space_group": "C2/m", "property": "large polarons", "method": {"name": "r²SCAN, by Fröhlich's model and Feynman's solution of it, from the band masses, the Born charges and the vibrations at Γ", "program": "dft", "known_error": "In our tests on six simple semiconductors and halides, the electrons' coupling lay within 20% of the value that follows from measurements in five (listed by Devreese, arXiv:cond-mat/0004497) and was half of it in CuCl (whose measured phonon we took from memory), and holes, edges of d or f bands and compounds of Pb, Bi or Po weren't tested."}, "notes": ["Spin–orbit coupling is left out. Where an edge is made of the levels of Pt, other than s levels, it can change that carrier's mass severalfold, and the other values change with the mass.", "Masses are in electron masses, at the polar phonons' energy from each band edge, and α is the Fröhlich coupling. The model leaves out short-range forces, which can trap a carrier whatever its α.", "Here k is in the reciprocal vectors of the cell that is given.", "The remaining notes are on the crystal's structure and ground state.", "In our tests on compounds of Rh, Ir, Pd, Pt or Au with oxygen or a halogen, the gap in r²SCAN was typically 30 to 50% narrower than HSE06's, which may itself be too wide."], "caution": "Some of these results are doubtful; see the notes after them.", "structure": {"cell": {"a": 12.284, "b": 6.353, "c": 5.442, "beta": 109.95}, "sites": [["Ba", "4i", 0.2812, 0, 0.8282], ["Pt", "2a", 0, 0, 0], ["Pt", "4h", 0, 0.2519, 0.5], ["O", "4i", 0.0845, 0, 0.3973], ["O", "4i", 0.4086, 0, 0.5499], ["O", "8j", 0.0927, 0.2213, 0.8863]], "relaxed_in": "r²SCAN", "starting_structure": "a calculated one from the Alexandria database"}, "values": {"electron_frohlich_coupling": 3.38, "electron_polaron_binding_meV": 142, "electron_polaron_mass_m_e": 7.4, "hole_frohlich_coupling": 2.87, "hole_polaron_binding_meV": 123, "hole_polaron_mass_m_e": 4.8, "mean_longitudinal_polar_phonon_meV": 41}, "ground_state": {"method": "r²SCAN", "program": "dft", "energy_above_hull_meV_per_atom": 36, "magnetic_order": "none"}, "notes_on_the_results": {"notes": ["ε∞ is 5.31 and ε₀ is 9.97, and 1/ε∞ − 1/ε₀, as a mean over directions, is 0.0900. The longitudinal polar modes that screen most lie between 15 and 79 meV. One mean stands for them only roughly.", "Electrons, at a point near k = (0, 0.37, 0.5): the conductivity mass is 3.2, and α uses ⟨√m⟩² = 3.4. Summed over the polar modes, α is 3.38, and with a mean phonon of 40 meV the length √(ħ/2mω) is 5.3 Å. The polaron is bound by 142 meV, and its mass is 7.4. With the band's anisotropy, the coupling adds to the polaron's mass, to first order, as α = 3.90 would in a round band. By direction and band, the masses run from about 1.4 to 7.8 or more, so one mass stands for them only roughly. So heavy a carrier, with so short a length, may really be a small polaron, which this model doesn't describe.", "Holes, at the zone-boundary point k = (0, 0, 0.5): the conductivity mass is 2.4, and α uses ⟨√m⟩² = 2.8. Summed over the polar modes, α is 2.87, and with a mean phonon of 41 meV the length √(ħ/2mω) is 5.8 Å. The polaron is bound by 123 meV, and its mass is 4.8. With the band's anisotropy, the coupling adds to the polaron's mass, to first order, as α = 3.43 would in a round band. By direction and band, the masses run from about 1.3 to 4.7 or more, so one mass stands for them only roughly. So heavy a carrier, with so short a length, may really be a small polaron, which this model doesn't describe.", "Each band within 0.12 eV of an edge is calculated out to 0.4 Å⁻¹ from it, and interpolated smoothly between the calculated directions. The conductivity mass is from the carriers' mean squared speed in those bands, by Boltzmann's weights. Their kT is set to two fifths of the phonons' energy, so that a parabolic band's current would be carried at that energy.", "For the coupling and the range of masses, a band is taken as a parabola in each direction, which understates α and the polaron's mass where it flattens further out. Where it doesn't reach the phonons' energy, the parabola is fitted where it comes nearest to that, and is rough. In the coupling, a split-off band counts by its Boltzmann factor at 300 K, or is left out if it's over 0.04 eV away and flat in some direction. A polaron's mass is the conductivity mass times the factor that Feynman's whole solution gives for the ellipsoid that best fits its band.", "With so narrow a calculated gap, ε∞ and a light band's mass can be far off, and the polarons' values with them.", "The remaining notes are on the crystal's structure and ground state.", "Learned potentials relaxed some other structures of this formula and put them higher, and DFT didn't calculate them, so one may still be lower."]}, "run_times": {"this_property": ["r²SCAN DFPT Γ-point phonons, permittivity and Born charges with their ground state (13 atoms, 120 k-points, further k-points of its own for the field's response): 2.1 min on 16 vCPUs (Intel Xeon).", "r²SCAN single point with band energies, 2 runs (13 atoms, 48 k-points): 12 s (bands at 98 k-points) and 16 s (bands at 197 k-points) on 16 vCPUs (Intel Xeon).", "r²SCAN single point with band energies (13 atoms, 48 k-points, bands at 1 k-point): 10 s on 4 vCPUs (Intel Xeon).", "Together these used 42 vCPU-minutes."]}}